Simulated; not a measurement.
{"molecule": "LaCl2(OtBu)", "what": "The cross section and rate for the ionisation of (tert-butoxo)dichlorolanthanum by electrons, with its polarisability, in the gas", "formula": "C4H9Cl2LaO", "ligands": {"OtBu": "tert-butoxo"}, "about": "Each species is calculated as one molecule in vacuum, in its lowest form found. Molecules are chosen to fill series, and some have never been made.", "series": ["The ions of MCl2(OtBu), in the gas", "The ions of LaCl2X, in the gas"], "method": {"structure": "The lowest form found of the neutral, a singlet, from starts that the learned potential OrbMol-v2 proposed. It was relaxed in ωB97X-D3(BJ), in PySCF.", "cross_section": "The binary-encounter-Bethe (BEB) model of Kim and Rudd (Phys. Rev. A 50, 3954), a formula with no fitted constant, on the binding and kinetic energies of Hartree–Fock orbitals from PySCF 2.15.1. Those are in def2-TZVP. The level with the largest share (80%) of the orbital that ωB97X-D3(BJ)'s ion lacks is moved to ωB97M-V's vertical ionisation energy, as is any that lies above that, and the others keep Hartree–Fock's energies, which are often too deep. The rates depend strongly on those levels, so they're rougher than the peak. It's the total over all the ions that a collision gives, but leaves out excitation followed by autoionisation. Orbitals of like energies are listed together. Atoms beyond Ne have that basis uncontracted, and SBKJC core potentials, after Huo and Kim (Chem. Phys. Lett. 319, 576). Ionisation from those cores is left out.", "on_G₀W₀'s_levels": "The same sum, on ωB97X-D3(BJ)'s orbitals in that basis, with their binding energies from PySCF's G₀W₀ (density-fitted, by analytic continuation), and with no level moved. Each estimates a band of the photoelectron spectrum, without spin–orbit coupling, though beyond about 20 eV a real band often breaks up into satellites. Levels that DFT puts deeper than 40 eV only keep DFT's energies, and are marked so. A level's make-up is Löwdin's, in the free atoms' orbitals.", "dipole_and_polarisability": "ωB97M-V without its VV10 term, in PySCF, with all electrons in x2c-TZVPPall and diffuse functions. The polarisability is the electronic part alone, from the dipole in small static fields."}, "checks_against_measurements": ["On 1 measured peak cross section of a transition metal's compound, BEB on Hartree–Fock's levels is off by 0.30 Å² (2.0%), but that is too few to judge. BEB on G₀W₀'s levels is off by 9.7%.", "The rates, and the cross sections away from the peak, aren't checked.", "On 23 measured first photoelectron bands of transition metals' compounds (mostly closed shells), G₀W₀ is off by a mean of 0.25 eV (2.6%) and at most 0.7 eV, which passes the limit of 5% that was set beforehand. Their deeper levels aren't checked.", "On 16 measured polarisabilities (of hydrides, halides, three metallocenes and OsO4), ωB97M-V is off by a mean of 0.31 Å³ (3.6%), which passes the limit of 6% that was set beforehand, as do its trends. It had no case like this one, so this counts as unchecked."], "vertical_ionisation_energy_eV": {"ωB97M-V": 9.87, "PBE0-D3(BJ)": 9.49, "r²SCAN-D4": 9.19, "B2GP-PLYP-D3(BJ)": 9.98, "CCSD(T)": 10.03}, "Hartree–Fock_orbitals_[binding_eV,kinetic_eV,electrons]": [[11.4, 42.8, 2, "moved to the ionisation energy"], [11.5, 41.4, 2], [11.6, 23.9, 4], [11.8, 29.4, 2], [11.9, 22.1, 2], [12.3, 28.1, 2], [12.6, 23.1, 2], [13.7, 36.2, 4], [14.1, 28.4, 2], [14.1, 41.7, 2], [15.1, 28.9, 4], [16.8, 30.2, 4], [17.0, 34.0, 2], [20.2, 42.3, 2], [25.5, 34.8, 4], [26.5, 21.0, 2], [27.0, 28.1, 2], [28.0, 28.5, 2], [29.0, 23.9, 2], [29.9, 28.7, 2], [30.1, 17.9, 2], [36.1, 64.4, 2], [49.6, 17.1, 2], [305.7, 435.9, 8], [558.5, 794.4, 2]], "BEB_cross_section_Å²": {"10 eV": 0.014, "12 eV": 0.384, "15 eV": 2.91, "20 eV": 8.11, "30 eV": 15.2, "50 eV": 21.5, "70 eV": 22.9, "100 eV": 22.3, "200 eV": 17.7, "500 eV": 10.3, "1000 eV": 6.26}, "its_peak": {"eV": 75, "Å²": 22.9}, "BEB_rate_coefficient_for_Maxwellian_electrons_m³_per_s": {"kT = 2 eV": {"value": 4.1e-16, "with_the_methods'_highest_and_lowest_ionisation_energies": [4e-16, 4.7e-16]}, "kT = 3 eV": {"value": 3.9e-15, "with_the_methods'_highest_and_lowest_ionisation_energies": [3.8e-15, 4.2e-15]}, "kT = 5 eV": {"value": 2.8e-14, "with_the_methods'_highest_and_lowest_ionisation_energies": [2.8e-14, 2.9e-14]}, "kT = 10 eV": {"value": 1.5e-13, "with_the_methods'_highest_and_lowest_ionisation_energies": [1.5e-13, 1.6e-13]}}, "on_G₀W₀'s_levels": {"G₀W₀_levels_[binding_eV,kinetic_eV,electrons,make-up]": [[10.2, 49.3, 4, "51% O 2p, 20% C 2p"], [11.0, 24.0, 6, "90% Cl 3p"], [11.2, 21.9, 2, "87% Cl 3p"], [11.5, 27.1, 2, "68% Cl 3p"], [11.7, 23.0, 2, "86% Cl 3p"], [12.7, 35.9, 4, "53% C 2p, 29% H 1s"], [13.1, 43.0, 2, "39% C 2p, 29% O 2p"], [13.4, 29.1, 2, "57% C 2p, 42% H 1s"], [14.2, 28.8, 4, "56% C 2p, 32% H 1s"], [15.6, 29.6, 4, "63% C 2p, 22% H 1s"], [15.8, 35.0, 2, "50% C 2p"], [18.2, 43.9, 2, "28% C 2p, 23% C 2s"], [22.6, 35.6, 4, "47% C 2s, 32% H 1s"], [22.7, 18.7, 2, "77% Cl 3s"], [23.2, 23.5, 2, "61% Cl 3s"], [24.3, 37.2, 2, "32% C 2s, 22% Cl 3s"], [26.6, 26.6, 4, "78% La 5p"], [26.8, 20.4, 2, "79% La 5p"], [30.4, 61.0, 2, "56% O 2s"], [44.7, 17.3, 2, "98% La 5s", "DFT's"], [279.8, 435.5, 8, "99% C 1s", "DFT's"], [522.4, 793.8, 2, "100% O 1s", "DFT's"]], "BEB_cross_section_Å²": {"12 eV": 0.918, "15 eV": 4.26, "20 eV": 10.2, "30 eV": 18.3, "50 eV": 24.8, "70 eV": 26.0, "100 eV": 25.1, "200 eV": 19.7, "500 eV": 11.4, "1000 eV": 6.87}, "its_peak": {"eV": 72, "Å²": 26.0}, "BEB_rate_coefficient_for_Maxwellian_electrons_m³_per_s": {"kT = 2 eV": 6.1e-16, "kT = 3 eV": 5.4e-15, "kT = 5 eV": 3.6e-14, "kT = 10 eV": 1.9e-13}, "agreement": "Its first level, at 10.14 eV, is 3% above ωB97M-V's vertical ionisation energy. Its peak is 14% above that on Hartree–Fock's levels, and its rate at kT = 3 eV is 38% above theirs."}, "in_ωB97M-V": {"dipole_moment_D": 4.43, "mean_polarisability_Å³": 19.0}, "atoms_in_ωB97X-D3(BJ)_Å": "La 0.000 0.000 0.000; Cl -0.483 0.571 -2.518; Cl 2.462 -0.194 0.894; C -3.648 -2.091 1.010; C -2.191 -2.443 1.321; C -1.982 -2.605 2.829; C -1.776 -3.719 0.580; O -1.367 -1.381 0.865; H -4.330 -2.891 1.340; H -3.934 -1.160 1.524; H -3.782 -1.946 -0.074; H -0.924 -2.824 3.045; H -2.597 -3.425 3.231; H -2.258 -1.676 3.354; H -0.719 -3.951 0.786; H -1.901 -3.585 -0.506; H -2.386 -4.580 0.895", "run_times": ["ωB97X-D3(BJ) relaxations of a neutral species, with its vibrations, and its single points in four functionals and with spin–orbit coupling, and its ions at that structure, its Hartree–Fock orbitals and its dipole in small fields, in PySCF (17 atoms): 2,749 s on 8 vCPUs (AMD EPYC).", "ωB97X-D3(BJ) single points of a neutral and its cation, with the neutral's Hartree–Fock orbitals and G0W0 levels, in PySCF (17 atoms): 204 s on 8 vCPUs (AMD EPYC)."]}